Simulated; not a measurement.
{"formula": "SrIr2InSn", "space_group": "P4/nmm", "property": "optical response and colour of a metal", "method": {"name": "r²SCAN", "program": "dft", "known_error": "In our tests on 21 metals, its reflectance near 633 nm missed the measured one by 4 percentage points in the median, but by 19 to 28 in copper, TiN and AuAl₂, and in an earlier test by 38 in VN."}, "notes": ["The spectrum is that of independent particles, without local fields or spin–orbit coupling. The free electrons' damping isn't calculated, but taken as 0.1 eV. The transitions between bands are smeared by 0.1 eV, and their lifetimes, which would smooth peaks and dips, are left out.", "A reflectance is a flat surface's at normal incidence, and the colour is that of its mirror reflection in daylight. They and ε are means over polarisations. The film is free-standing and has that mean ε, and the sunlight is AM1.5G. The sphere is far smaller than the wavelength, and a value for a range is a mean over photon energy.", "The lowest plasmon is taken as the first energy at which ε₁ rises through zero with an ε₂ under 2, or under 5 if that zero is sharp. The strongest peak of energy loss can lie far higher. Over 8 eV ε₁ often grazes zero, so the plasmon can be many eV wide, and another zero could have counted. Its energy hasn't been tested against measurement."], "values": {"unscreened_plasma_energy_of_free_electrons_eV": 3.71, "least_unscreened_plasma_energy_over_polarisations_eV": 3.48, "polarisation_of_plasmon_and_onset": "none, as they are those of the mean ε", "lowest_plasmon_eV": 12.88, "interband_onset_eV": null, "reflectance_percent": {"450 nm": 50, "550 nm": 54, "633 nm": 58, "650 nm": 59}, "permittivity_at_633_nm": {"ε1": -4.6, "ε2": 19}, "interband_ε2": {"0.5 eV": 51, "0.75 eV": 55, "1 eV": 31, "1.25 eV": 26, "1.5 eV": 22, "2 eV": 18, "3 eV": 9.8, "5 eV": 4.9}, "plasmonic_quality_−ε1/ε2_at_633_nm": 0.25, "colour_CIELAB": {"L*": 79, "a*": 1, "b*": 4, "C*": 4}, "sunlight_absorbed_by_an_opaque_piece_percent": 41, "daylight_through_a_10_nm_film_percent": 28, "width_of_hyperbolic_range_eV": 0.0, "absorption_of_a_small_sphere_in_water_um2_per_um3": {"400 to 700 nm": 21, "700 to 1350 nm": 5.3}, "mean_interband_ε2_from_800_to_2500_nm": 37}, "structure": {"origin_choice": 2, "cell": {"a": 4.456, "c": 11.173}, "sites": [["Sr", "2c", 0.25, 0.25, 0.2453], ["Ir", "2a", 0.75, 0.25, 0], ["Ir", "2c", 0.25, 0.25, 0.6392], ["In", "2b", 0.75, 0.25, 0.5], ["Sn", "2c", 0.25, 0.25, 0.8741]], "relaxed_in": "r²SCAN", "starting_structure": "a calculated one from the Open Quantum Materials Database"}, "ground_state": {"method": "r²SCAN", "program": "dft", "energy_above_hull_meV_per_atom": 0, "magnetic_order": "none"}, "notes_on_the_results": {"notes": ["The free electrons' plasma energy is 3.71 eV (3.8 across c and 3.5 along c). The mean ε₁ first rises through zero at 0.47 eV, but with an ε₂ of 60 that is too damped to count as a plasmon. The lowest zero that is sharp, or has little loss, is the plasmon at 12.88 eV.", "Up to 8 eV, the mean ε₂ of the transitions between bands has a local peak of 64 at 0.6 eV. It is already over 1 at 0.3 eV, the lowest energy that is looked at, so no onset is given. A clear window, in which it stays under 1 just above the plasmon, is looked for only where the plasmon lies under 5 eV.", "The absorption of a small sphere of it in water has no strong, clear peak between 0.5 and 5 eV, but rises to 65 μm² per μm³ by 5 eV. The sphere's plasmon needs ε₁ near −3.5 and a small ε₂.", "From 3.75 eV to 4.77 eV, ε₁ is negative for one polarisation and positive for another, and that is the widest of several such stretches. But to count as hyperbolic it has to be larger in size than ε₂ in both, and no such range is 0.05 eV wide. Within that stretch it comes nearest at 3.96 eV, where ε is −2.6 + 6.0i across c and 0.97 + 5.5i along c."]}, "run_times": {"this_property": ["r²SCAN single point with independent-particle optics (10 atoms, 256 k-points, 128-point k-mesh for the optics, 169 bands, k·p interpolation between the k-points): 1.9 min on 4 vCPUs (AMD EPYC)."]}}